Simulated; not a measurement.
{"formula": "Pr3Ni2Ga2", "space_group": "Pbcm", "property": "relaxed structure and formation energy", "method": {"name": "r²SCAN", "program": "our DFT code", "known_error": "On compounds of trivalent lanthanides with 4f in the core in our tests, it missed measured volumes by 1.5% and five formation enthalpies by 0.1 eV per atom on average. Its competing phases and elements may have used any of our builds. Put on one zero, their energies agreed within 0.13 meV per atom in nine of ten, but about one magnetic run in fifty ended in another state."}, "notes": ["A learned potential took the relaxation's first steps, and DFT finished it. No distortion of lower symmetry was looked for, except any that an order of spins or orbitals brings, so the crystal may be unstable against one.", "The hull is built from a list of measured and predicted phases of these elements, in the same method. Most of those were relaxed by a learned potential and then loosely by DFT, which in a few left the potential's cell as it was.", "The states at the Fermi level are averaged over about 0.1 eV.", "A label such as Pr1 counts that element's sites, in the structure's order.", "The formation energy is relative to double hcp Pr, ferromagnetic fcc Ni and α-Ga.", "Our list of phases has no other structure of this formula, so none was compared.", "Pr is calculated as trivalent, with its 4f electrons held in the core, so their moment and levels are left out. Its PAW file is pslibrary's, regenerated with an added f projector that was set by agreement with VASP.", "Holding 4f in the core leaves false steps in formation energy from one lanthanide to the next. The energy above the hull mostly cancels these steps. A frozen 4f shell overstates the lanthanides' contraction."], "values": {"formation_energy_eV_per_atom": -0.5, "energy_above_hull_meV_per_atom": 7, "band_gap_eV": 0.0, "states_at_fermi_level_per_eV_per_atom": 0.64, "unenhanced_sommerfeld_coefficient_mJ_per_K2_per_mol_of_atoms": 1.51, "density_g_per_cm3": 7.4, "volume_Å3_per_atom": 21.79, "magnetic_order_without_4f_moments": "none", "dimensions_of_bonding": 3, "is_polar": false, "nearest_neighbours_Å": {"Ni–Ga": 2.52, "Pr–Ni": 2.83, "Pr–Ga": 3.01}, "neighbours": {"Pr1": "5 Ga at 3.01 to 3.26 Å, 4 Ni (2 at 3.15 and 2 at 3.16 Å) and 6 Pr (2 at 3.66, 2 at 3.68 and 2 at 3.70 Å)", "Pr2": "4 Ni (2 at 2.83 to 2.87 and 2 at 3.27 to 3.28 Å), 5 Ga at 3.12 to 3.40 Å and 5 Pr at 3.48 to 3.70 Å", "Ni": "3 Ga (1 at 2.52, 1 at 2.56 and 1 at 2.58 Å), 1 Ni at 2.66 Å and 6 Pr at 2.83 to 3.28 Å", "Ga1": "4 Ni (2 at 2.56 and 2 at 2.58 Å) and 8 Pr at 3.26 to 3.40 Å [distorted icosahedron]", "Ga2": "2 Ni at 2.52 Å (115° apart) and 7 Pr at 3.01 to 3.19 Å"}, "lowest_mixture_of_other_formulas": [{"formula": "Pr3Ni3Ga", "space_group": "Cmcm", "share_of_atoms": 0.5, "formation_energy_eV_per_atom": -0.38, "structure_is_by_analogy": true}, {"formula": "PrGa", "space_group": "Cmcm", "share_of_atoms": 0.286, "formation_energy_eV_per_atom": -0.685, "structure_is_from": "the Materials Project"}, {"formula": "PrNiGa", "space_group": "P2_1/c", "share_of_atoms": 0.214, "formation_energy_eV_per_atom": -0.569, "structure_is_by_analogy": true}], "energy_above_that_mixture_meV_per_atom": 7}, "structure": {"cell": {"a": 5.71, "b": 8.201, "c": 13.03}, "sites": [["Pr", "4d", 0.1552, 0.2477, 0.25], ["Pr", "8e", 0.3498, 0.6051, 0.5978], ["Ni", "8e", 0.1116, 0.5322, 0.0873], ["Ga", "4c", 0.1407, 0.25, 0], ["Ga", "4d", 0.3287, 0.6009, 0.25]], "relaxed_in": "r²SCAN", "before_relaxation": {"source": "a calculated one from the Materials Project", "space_group": "Pbcm", "cell": {"a": 5.81, "b": 8.313, "c": 12.826}, "sites": [["Pr", "4d", 0.146, 0.2454, 0.25], ["Pr", "8e", 0.3529, 0.6056, 0.5985], ["Ni", "8e", 0.1183, 0.5308, 0.0882], ["Ga", "4c", 0.1356, 0.25, 0], ["Ga", "4d", 0.3424, 0.6003, 0.25]]}}, "notes_on_the_results": {"notes": ["The relaxed crystal is itself among the listed phases, one from the Materials Project, and the Materials Project or the COD lists a sample in its space group.", "No lower state came from starting with parallel or opposed spins."]}, "run_times": {"relaxation_and_ground_state": ["The learned potential PET-OMat, first guess at the structure, which DFT may not use (28 atoms): 14 s on 4 vCPUs (AMD EPYC).", "Our DFT code, r²SCAN single point (28 atoms, 16 k-points, spin-polarised): 87 s on 4 vCPUs (Intel Xeon).", "Our DFT code, r²SCAN single point, 12 runs: from 9 s (28 atoms, 60 k-points, light settings) to 2.2 min (56 atoms, 32 k-points, spin-polarised, light settings) on 16 vCPUs, summing to 6.9 min.", "Our DFT code, r²SCAN relaxation (28 atoms, 105 k-points, 5 steps): 33 s on 16 vCPUs (AMD EPYC).", "Our DFT code, r²SCAN single point with band energies (28 atoms, 105 k-points, bands at 102 k-points): 42 s on 16 vCPUs (AMD EPYC).", "Together these used 2.3 vCPU-hours."]}}